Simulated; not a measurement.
{"material": "Mg on InP(001)", "family": "semiconductors under one contact", "design": {"semiconductor": "InP", "face": "(001)", "contact": "Mg"}, "name": "Mg on InP(001)", "semiconductor": "InP", "semiconductor_face": "(001)", "contact": "Mg", "contact_structure": "hcp", "contact_space_group": "P6_3/mmc", "spin": "none, so any magnetic order is left out", "terminating_element": null, "segregated_element": null, "method": "Periodic cells of alternating semiconductor and contact, each with two interfaces and its own orientation of the contact, which takes the strain. The learned potential PET-MAD chose each cell's endings and arrangement. Our DFT code then relaxed all but the semiconductor's middle in r²SCAN (PAW, 480 eV). A barrier joins r²SCAN's Fermi level to the bulk's HSE06 band edges through the electrostatic potential in that middle, with spin–orbit coupling in the valence edge. It and the interface energy are means of the cell's two interfaces. The interface energy is against the bulk semiconductor and the strained contact, whose strain energy is the learned potential's, at the chemical potentials given, which are in the middle of any range that is left free, and against the pure element for any added atoms. That with no reservoir has each cell at the potentials that favour it least, of those that the two crystals allow. A relaxation has settled once its forces are under 0.12 eV/Å and the next step promises under 0.03 eV, or once they are under 0.35 eV/Å and two steps have gained under 0.03 eV.", "check_against_measurements": {"summary": "The calculated electron barriers were compared with 84 published values, for cleanly laid metals and a few silicides on 16 semiconductors, and their difference between two semiconductors under one contact was 0.42 eV off (root mean square), or 0.38 eV without two partly finished cases. Diamond, SiC, GaN and ZnO were then set aside, as their barriers had been 0.6 to 1.2 eV off in separate checks of changing the contact, and on the other eleven it was 0.30 eV off, against 0.58 eV for predicting none, with barriers that were 0.16 eV too low on average, and nearly 0.4 eV on ZnS, ZnTe and CdTe. The difference between two contacts on one III–V crystal was worse than predicting none, and so was that between two nitrides or other such compounds on Si or Ge. On Ge, counting a later comparison, six of the seven contacts that were calculated under 0.35 eV measure 0.49 to 0.60. The ordered alloys, InAs, GaSb, AlSb, AlP, BP, BAs, BeTe, CdSe, the polar faces of CdS, compound contacts on any of these but Si and Ge, hole barriers, interface energies and the effect of changing the face are unchecked.", "properties": {"electron barrier": {"bar": "missed, with an error in a change of 0.42 eV, against a bar of 0.40 and 1.50 for predicting no change, once two partly finished cases are counted", "least_change_taken_as_resolved": "0.45 eV"}}, "failed": {"a barrier's change between two contacts on one III–V crystal": "an error in a change of 0.22 eV, against a bar of 0.40 and 0.17 for predicting no change", "a barrier's change between two nitrides or other such compounds on Si or Ge": "an error in a change of 0.36 eV, against a bar of 0.40 and 0.26 for predicting no change"}}, "notes": ["every interface is clean and at 0 K; the search lets the outer 3 to 4 Å of each crystal mix, which for a reactive metal can take up most or all of the contact, as that may be only 11 Å thick", "the search is short and can miss the lowest arrangement, and the barriers have no image lowering or band bending", "the k-mesh is shifted to leave out the zone's centre, so states at a band's very edge aren't sampled; a negative barrier means that the Fermi level lies in the band, and its size is rough", "VASP supplied the band edges' small steps from the k-mesh to the true extrema, and the spin–orbit shift"], "caution": "Some of these results are doubtful; see the notes after them.", "electron_barrier_eV": -0.01, "hole_barrier_eV": 1.34, "hse06_band_gap_eV": 1.34, "interface_energy_J_per_m2": -0.36, "interface_energy_with_no_reservoir_J_per_m2": -0.08, "values_are": "means over the cells", "cells_without_a_result": 0, "barrier_standard_error_eV": 0.07, "barrier_standard_error_is": "from the 0.14 eV by which such a contact's cells usually scatter", "chemical_potentials_against_the_elements_eV": {"In": -0.38, "P": -0.38, "Mg": 0.0}, "cells": [{"contact_face": "(10-11)", "contact_strains_percent": [-0.3, -6.0], "area_angstrom2": 52.3, "formula": "In24Mg35P30", "electron_barrier_eV": -0.14, "hole_barrier_eV": 1.47, "interface_energy_J_per_m2": -0.48, "k_mesh": [6, 4, 1], "largest_force_eV_per_angstrom": 0.067, "relaxation_settled": true, "thickest_mixed_layer_angstrom": 1.8, "contact_atoms": 35, "contact_atoms_over_3.6_angstrom_from_the_semiconductors": 15, "structure_from_the_learned_potential": {"lattice_angstrom": [[4.174, 4.174, 0.0], [-8.349, 4.174, 0.0], [3.833, -1.671, 40.342]], "species": ["Mg", "Mg", "Mg", "Mg", "Mg", "Mg", "P", "Mg", "Mg", "Mg", "Mg", "Mg", "Mg", "P", "P", "P", "In", "In", "In", "P", "P", "P", "In", "In", "In", "P", "P", "P", "In", "In", "In", "P", "P", "P", "In", "In", "In", "P", "P", "P", "In", "In", "In", "P", "P", "P", "In", "In", "In", "P", "P", "P", "In", "In", "In", "P", "P", "P", "In", "In", "In", "P", "P", "P", "Mg", "Mg", "Mg", "Mg", "Mg", "P", "P", "Mg", "Mg", "Mg", "Mg", "Mg", "Mg", "Mg", "Mg", "Mg", "Mg", "Mg", "Mg", "Mg", "Mg", "Mg", "Mg", "Mg", "Mg"], "cartesian_positions_angstrom": [[-4.078, 2.317, -16.33], [-1.132, 1.094, -16.644], [-6.469, 4.27, -16.154], [0.852, 3.162, -16.646], [-4.398, 6.374, -16.142], [-1.96, 4.353, -16.049], [2.124, 4.005, -14.642], [-1.985, 6.496, -13.866], [-2.042, 2.157, -13.741], [-6.287, 5.953, -13.534], [-3.944, 4.258, -13.639], [-0.068, 4.238, -13.354], [-4.222, 8.24, -13.151], [-4.156, 2.203, -12.004], [-0.026, 2.112, -11.92], [-4.16, 6.118, -11.88], [-2.046, 6.255, -10.358], [-2.131, 2.109, -10.33], [2.102, 2.077, -10.286], [-2.07, 4.186, -8.877], [2.079, 4.189, -8.886], [-6.273, 4.15, -8.874], [-4.174, 4.179, -7.386], [4.165, 4.172, -7.377], [0.004, 4.172, -7.368], [-4.176, 6.259, -5.924], [0.001, 2.083, -5.921], [-4.171, 2.09, -5.925], [-2.087, 2.087, -4.428], [-2.087, 6.262, -4.428], [-6.262, 6.262, -4.428], [-2.087, 4.174, -2.952], [-6.262, 4.174, -2.952], [2.087, 4.174, -2.952], [4.174, 4.174, -1.476], [0.0, 4.174, -1.476], [-4.174, 4.174, -1.476], [0.0, 2.087, 0.0], [-4.174, 2.087, 0.0], [-4.174, 6.262, 0.0], [-2.087, 6.262, 1.476], [2.087, 2.087, 1.476], [-2.087, 2.087, 1.476], [-6.262, 4.174, 2.952], [2.087, 4.174, 2.952], [-2.087, 4.174, 2.952], [0.0, 4.174, 4.428], [-4.174, 4.174, 4.428], [0.0, 0.0, 4.428], [-4.152, 2.088, 5.914], [-4.176, 6.258, 5.921], [-0.016, 2.086, 5.917], [2.071, 2.093, 7.361], [-2.089, 2.082, 7.406], [-2.067, 6.256, 7.355], [-6.288, 4.17, 8.84], [-2.039, 4.193, 8.884], [2.071, 4.15, 8.896], [-4.18, 4.209, 10.223], [-0.002, 0.021, 10.317], [0.014, 4.122, 10.413], [-4.132, 2.152, 11.782], [0.005, 1.994, 11.957], [-4.298, 6.3, 11.972], [-2.012, 6.124, 13.135], [-2.135, 1.972, 13.291], [-4.221, 4.175, 13.382], [1.916, 2.335, 13.576], [4.154, 4.18, 13.694], [-2.045, 4.13, 14.644], [-6.164, 3.897, 14.915], [1.596, 4.409, 16.062], [-1.335, 5.81, 16.441], [-3.776, 4.026, 16.49], [-8.148, 3.337, 16.653], [-6.315, 5.705, 16.718], [-0.797, 2.559, 16.281], [-1.12, 4.086, 18.994], [-3.791, 5.679, 18.969], [1.846, 3.199, 19.123], [-3.193, 2.003, 18.678], [-5.87, 3.582, 19.016], [-0.212, 1.059, 18.988], [-3.435, 3.73, 21.332], [-6.089, 5.521, 21.473], [-0.483, 2.694, 21.708], [-1.363, 5.83, 21.395], [-3.955, 7.565, 21.38], [1.594, 4.79, 21.71]]}, "structure_relaxed_in_r2scan": {"lattice_angstrom": [[4.174, 4.174, 0.0], [-8.349, 4.174, 0.0], [3.752, -1.667, 40.435]], "species": ["Mg", "Mg", "Mg", "Mg", "Mg", "Mg", "P", "Mg", "Mg", "Mg", "Mg", "Mg", "Mg", "P", "P", "P", "In", "In", "In", "P", "P", "P", "In", "In", "In", "P", "P", "P", "In", "In", "In", "P", "P", "P", "In", "In", "In", "P", "P", "P", "In", "In", "In", "P", "P", "P", "In", "In", "In", "P", "P", "P", "In", "In", "In", "P", "P", "P", "In", "In", "In", "P", "P", "P", "Mg", "Mg", "Mg", "Mg", "Mg", "P", "P", "Mg", "Mg", "Mg", "Mg", "Mg", "Mg", "Mg", "Mg", "Mg", "Mg", "Mg", "Mg", "Mg", "Mg", "Mg", "Mg", "Mg", "Mg"], "cartesian_positions_angstrom": [[-4.076, 2.267, -16.352], [-1.08, 1.08, -16.64], [-6.444, 4.286, -16.184], [0.886, 3.143, -16.655], [-4.346, 6.35, -16.149], [-1.974, 4.307, -16.046], [2.114, 4.031, -14.64], [-1.974, 6.516, -13.901], [-2.043, 2.187, -13.774], [-6.286, 5.949, -13.582], [-3.941, 4.285, -13.569], [-0.069, 4.25, -13.332], [-4.224, 8.243, -13.156], [-4.165, 2.207, -11.969], [-0.023, 2.114, -11.914], [-4.185, 6.152, -11.832], [-2.057, 6.264, -10.365], [-2.126, 2.105, -10.342], [2.088, 2.079, -10.284], [-2.075, 4.189, -8.858], [2.068, 4.193, -8.849], [-6.281, 4.15, -8.84], [-4.174, 4.18, -7.393], [4.158, 4.166, -7.374], [-0.006, 4.181, -7.367], [-4.179, 6.256, -5.896], [-0.0, 2.086, -5.9], [-4.174, 2.099, -5.898], [-2.087, 2.087, -4.428], [-2.087, 6.262, -4.428], [-6.262, 6.262, -4.428], [-2.087, 4.174, -2.952], [-6.262, 4.174, -2.952], [2.087, 4.174, -2.952], [4.174, 4.174, -1.476], [0.0, 4.174, -1.476], [-4.174, 4.174, -1.476], [0.0, 2.087, 0.0], [-4.174, 2.087, 0.0], [-4.174, 6.262, 0.0], [-2.087, 6.262, 1.476], [2.087, 2.087, 1.476], [-2.087, 2.087, 1.476], [-6.262, 4.174, 2.952], [2.087, 4.174, 2.952], [-2.087, 4.174, 2.952], [0.0, 4.174, 4.428], [-4.174, 4.174, 4.428], [0.0, 0.0, 4.428], [-4.155, 2.09, 5.898], [-4.177, 6.26, 5.904], [-0.012, 2.089, 5.9], [2.073, 2.099, 7.372], [-2.086, 2.084, 7.409], [-2.069, 6.257, 7.359], [-6.284, 4.172, 8.822], [-2.037, 4.195, 8.856], [2.076, 4.163, 8.875], [-4.172, 4.229, 10.233], [0.002, 0.019, 10.334], [0.016, 4.123, 10.421], [-4.137, 2.164, 11.756], [0.001, 2.014, 11.915], [-4.326, 6.291, 11.944], [-2.041, 6.148, 13.088], [-2.128, 2.002, 13.265], [-4.235, 4.187, 13.384], [1.885, 2.344, 13.581], [4.09, 4.213, 13.76], [-2.058, 4.167, 14.597], [-6.185, 3.877, 14.88], [1.67, 4.399, 16.016], [-1.305, 5.806, 16.444], [-3.761, 4.042, 16.479], [-8.089, 3.264, 16.665], [-6.316, 5.695, 16.67], [-0.776, 2.61, 16.241], [-1.079, 4.074, 19.033], [-3.757, 5.647, 19.022], [1.852, 3.155, 19.151], [-3.183, 1.989, 18.668], [-5.863, 3.566, 19.006], [-0.195, 1.033, 18.972], [-3.465, 3.704, 21.375], [-6.069, 5.522, 21.536], [-0.493, 2.644, 21.736], [-1.366, 5.791, 21.456], [-3.953, 7.574, 21.391], [1.564, 4.75, 21.752]]}}, {"contact_face": "(0001)", "contact_strains_percent": [3.2, -3.7], "area_angstrom2": 104.6, "formula": "In48Mg67P57", "electron_barrier_eV": 0.08, "hole_barrier_eV": 1.25, "interface_energy_J_per_m2": -0.32, "rough_electron_barriers_at_the_semiconductors_upper_and_lower_faces_from_the_field_in_its_middle_eV": [0.14, 0.03], "k_mesh": [4, 2, 1], "largest_force_eV_per_angstrom": 0.045, "relaxation_settled": true, "thickest_mixed_layer_angstrom": 1.7, "contact_atoms": 67, "contact_atoms_over_3.6_angstrom_from_the_semiconductors": 39, "structure_from_the_learned_potential": {"lattice_angstrom": [[4.174, 8.349, 0.0], [-8.349, 8.349, 0.0], [-1.351, -3.966, 40.043]], "species": ["Mg", "Mg", "Mg", "Mg", "Mg", "Mg", "Mg", "Mg", "Mg", "Mg", "Mg", "Mg", "P", "P", "Mg", "Mg", "Mg", "Mg", "Mg", "Mg", "Mg", "Mg", "Mg", "Mg", "P", "P", "P", "P", "P", "P", "In", "In", "In", "In", "In", "In", "P", "P", "P", "P", "P", "P", "In", "In", "In", "In", "In", "In", "P", "P", "P", "P", "P", "P", "In", "In", "In", "In", "In", "In", "P", "P", "P", "P", "P", "P", "In", "In", "In", "In", "In", "In", "P", "P", "P", "P", "P", "P", "In", "In", "In", "In", "In", "In", "P", "P", "P", "P", "P", "P", "In", "In", "In", "In", "In", "In", "P", "P", "P", "P", "P", "P", "In", "In", "In", "In", "In", "In", "P", "P", "P", "P", "P", "P", "In", "In", "In", "In", "In", "In", "P", "P", "P", "P", "P", "P", "Mg", "Mg", "Mg", "Mg", "Mg", "Mg", "Mg", "Mg", "Mg", "P", "Mg", "Mg", "Mg", "Mg", "Mg", "Mg", "Mg", "Mg", "Mg", "Mg", "Mg", "Mg", "Mg", "Mg", "Mg", "Mg", "Mg", "Mg", "Mg", "Mg", "Mg", "Mg", "Mg", "Mg", "Mg", "Mg", "Mg", "Mg", "Mg", "Mg", "Mg", "Mg", "Mg", "Mg", "Mg", "Mg"], "cartesian_positions_angstrom": [[-6.088, 6.054, -16.517], [-1.004, 3.029, -16.42], [-3.329, 11.514, -16.361], [-2.988, 6.194, -16.274], [0.12, 5.96, -16.183], [-5.07, 14.375, -16.184], [-4.684, 8.775, -16.18], [-7.752, 8.718, -16.17], [-1.509, 8.776, -16.07], [-0.021, 11.601, -16.114], [-6.354, 11.658, -16.089], [1.632, 8.644, -16.046], [-2.15, 4.412, -14.662], [-1.946, 12.742, -14.588], [-6.266, 9.904, -13.672], [1.978, 10.452, -13.626], [-1.957, 10.47, -13.564], [0.0, 8.156, -13.396], [-6.267, 6.694, -13.47], [3.546, 8.063, -13.403], [-3.555, 8.116, -13.415], [-4.38, 12.541, -13.414], [0.149, 4.202, -13.362], [-4.07, 4.36, -12.968], [-4.145, 10.35, -12.052], [-0.035, 1.953, -12.052], [0.041, 6.197, -11.886], [0.024, 10.365, -11.879], [-4.155, 14.531, -11.881], [-4.246, 6.427, -11.714], [-6.261, 10.436, -10.392], [2.07, 6.268, -10.382], [-2.016, 6.27, -10.386], [-2.131, 10.418, -10.299], [-2.03, 2.066, -10.285], [-2.162, 14.636, -10.226], [-6.251, 12.52, -8.915], [-2.078, 4.189, -8.892], [-2.079, 8.327, -8.865], [2.106, 8.32, -8.861], [-2.096, 12.508, -8.849], [-6.287, 8.401, -8.846], [-0.01, 0.019, -7.35], [0.011, 4.174, -7.399], [0.008, 8.354, -7.379], [0.015, 12.513, -7.382], [-4.174, 8.35, -7.384], [-4.194, 12.506, -7.375], [-0.002, 2.105, -5.905], [0.004, 6.258, -5.924], [0.004, 10.434, -5.912], [-4.175, 6.257, -5.923], [-4.174, 10.426, -5.909], [-4.175, 14.604, -5.919], [-6.262, 6.262, -4.428], [-6.262, 10.436, -4.428], [2.087, 6.262, -4.428], [-2.087, 2.087, -4.428], [-2.087, 6.262, -4.428], [-2.087, 10.436, -4.428], [-6.262, 8.349, -2.952], [2.087, 4.174, -2.952], [2.087, 8.349, -2.952], [-2.087, 4.174, -2.952], [-2.087, 8.349, -2.952], [-2.087, 12.524, -2.952], [0.0, 12.524, -1.476], [-4.174, 8.349, -1.476], [-4.174, 12.524, -1.476], [0.0, 0.0, -1.476], [0.0, 4.174, -1.476], [0.0, 8.349, -1.476], [-4.174, 6.262, 0.0], [-4.174, 10.436, 0.0], [-4.174, 14.611, 0.0], [0.0, 2.087, 0.0], [0.0, 6.262, 0.0], [0.0, 10.436, 0.0], [-2.087, 2.087, 1.476], [-2.087, 6.262, 1.476], [-2.087, 10.436, 1.476], [-2.087, 14.611, 1.476], [-6.262, 10.436, 1.476], [2.087, 6.262, 1.476], [-2.087, 4.174, 2.952], [-2.087, 8.349, 2.952], [-2.087, 12.524, 2.952], [-6.262, 8.349, 2.952], [2.087, 4.174, 2.952], [2.087, 8.349, 2.952], [0.0, 0.0, 4.428], [0.0, 4.174, 4.428], [0.0, 8.349, 4.428], [-4.174, 4.174, 4.428], [-4.174, 8.349, 4.428], [-4.174, 12.524, 4.428], [0.002, 2.082, 5.918], [0.005, 6.264, 5.908], [0.003, 10.431, 5.914], [-4.178, 6.266, 5.908], [-4.178, 10.434, 5.913], [-4.175, 14.614, 5.911], [-2.09, 14.628, 7.376], [-6.261, 10.434, 7.389], [2.088, 6.262, 7.378], [-2.088, 2.072, 7.387], [-2.087, 6.265, 7.363], [-2.09, 10.435, 7.374], [-2.094, 12.533, 8.838], [-2.084, 4.18, 8.838], [2.086, 4.179, 8.863], [-2.097, 8.342, 8.866], [2.089, 8.329, 8.894], [-6.258, 8.353, 8.899], [-4.177, 4.2, 10.277], [-4.17, 12.532, 10.309], [-0.008, 4.186, 10.309], [-0.018, 8.326, 10.336], [-4.171, 16.693, 10.368], [-4.163, 8.341, 10.363], [0.009, 10.457, 11.834], [-0.035, 2.097, 11.889], [-4.149, 10.439, 11.892], [-0.061, 6.26, 11.918], [-4.119, 14.607, 11.929], [-4.192, 6.242, 11.929], [2.081, 6.51, 13.259], [2.047, 9.917, 13.222], [-6.277, 10.201, 13.266], [-2.031, 9.987, 13.231], [-2.142, 6.768, 13.343], [-6.223, 6.798, 13.357], [-3.868, 12.508, 13.477], [-0.335, 4.171, 13.501], [-4.107, 4.131, 13.495], [-6.271, 12.509, 14.479], [0.153, 8.583, 15.614], [3.274, 8.562, 15.809], [-2.954, 8.607, 15.88], [-1.648, 11.482, 15.911], [-2.569, 3.07, 15.948], [-6.108, 8.535, 15.999], [-4.353, 5.851, 16.081], [-3.287, 14.178, 16.157], [-1.275, 5.82, 16.165], [-4.716, 11.306, 16.185], [0.527, 2.956, 16.208], [1.849, 5.89, 16.302], [-4.946, 13.165, 18.705], [-3.181, 10.358, 18.6], [-1.482, 7.612, 18.6], [0.242, 4.822, 18.727], [-6.339, 10.362, 18.692], [-4.624, 7.591, 18.608], [-2.867, 4.81, 18.679], [-1.155, 2.031, 18.628], [-3.609, 15.973, 18.62], [-1.819, 13.16, 18.66], [-0.086, 10.372, 18.476], [1.615, 7.666, 18.623], [-4.756, 11.389, 21.181], [-2.964, 8.55, 21.14], [-1.22, 5.843, 21.358], [0.467, 3.024, 21.269], [-6.104, 8.61, 21.249], [-4.351, 5.77, 21.25], [-2.636, 3.04, 21.264], [3.296, 8.602, 21.233], [-3.331, 14.175, 21.285], [-1.591, 11.364, 21.148], [0.147, 8.636, 21.164], [1.874, 5.766, 21.207]]}, "structure_relaxed_in_r2scan": {"lattice_angstrom": [[4.174, 8.349, 0.0], [-8.349, 8.349, 0.0], [-1.351, -3.996, 39.968]], "species": ["Mg", "Mg", "Mg", "Mg", "Mg", "Mg", "Mg", "Mg", "Mg", "Mg", "Mg", "Mg", "P", "P", "Mg", "Mg", "Mg", "Mg", "Mg", "Mg", "Mg", "Mg", "Mg", "Mg", "P", "P", "P", "P", "P", "P", "In", "In", "In", "In", "In", "In", "P", "P", "P", "P", "P", "P", "In", "In", "In", "In", "In", "In", "P", "P", "P", "P", "P", "P", "In", "In", "In", "In", "In", "In", "P", "P", "P", "P", "P", "P", "In", "In", "In", "In", "In", "In", "P", "P", "P", "P", "P", "P", "In", "In", "In", "In", "In", "In", "P", "P", "P", "P", "P", "P", "In", "In", "In", "In", "In", "In", "P", "P", "P", "P", "P", "P", "In", "In", "In", "In", "In", "In", "P", "P", "P", "P", "P", "P", "In", "In", "In", "In", "In", "In", "P", "P", "P", "P", "P", "P", "Mg", "Mg", "Mg", "Mg", "Mg", "Mg", "Mg", "Mg", "Mg", "P", "Mg", "Mg", "Mg", "Mg", "Mg", "Mg", "Mg", "Mg", "Mg", "Mg", "Mg", "Mg", "Mg", "Mg", "Mg", "Mg", "Mg", "Mg", "Mg", "Mg", "Mg", "Mg", "Mg", "Mg", "Mg", "Mg", "Mg", "Mg", "Mg", "Mg", "Mg", "Mg", "Mg", "Mg", "Mg", "Mg"], "cartesian_positions_angstrom": [[-6.068, 6.062, -16.503], [-0.994, 3.058, -16.403], [-3.313, 11.523, -16.367], [-2.96, 6.174, -16.289], [0.144, 5.986, -16.192], [-5.039, 14.397, -16.18], [-4.652, 8.796, -16.212], [-7.746, 8.748, -16.182], [-1.489, 8.782, -16.11], [-0.022, 11.601, -16.112], [-6.345, 11.678, -16.096], [1.646, 8.656, -16.066], [-2.18, 4.396, -14.63], [-1.949, 12.746, -14.575], [-6.275, 9.889, -13.68], [1.966, 10.435, -13.635], [-1.952, 10.452, -13.585], [0.001, 8.144, -13.398], [-6.286, 6.72, -13.483], [3.555, 8.062, -13.412], [-3.577, 8.117, -13.418], [-4.382, 12.535, -13.421], [0.14, 4.174, -13.366], [-4.086, 4.34, -12.936], [-4.147, 10.342, -12.054], [-0.046, 1.942, -12.034], [0.033, 6.18, -11.885], [0.015, 10.343, -11.868], [-4.174, 14.519, -11.871], [-4.251, 6.428, -11.709], [-6.272, 10.434, -10.406], [2.062, 6.266, -10.389], [-2.023, 6.264, -10.395], [-2.136, 10.425, -10.313], [-2.032, 2.069, -10.296], [-2.17, 14.633, -10.243], [-6.254, 12.515, -8.899], [-2.083, 4.187, -8.873], [-2.082, 8.328, -8.862], [2.096, 8.322, -8.851], [-2.099, 12.512, -8.837], [-6.29, 8.399, -8.84], [-0.014, 0.017, -7.354], [0.011, 4.174, -7.404], [0.002, 8.351, -7.382], [0.011, 12.514, -7.385], [-4.175, 8.345, -7.393], [-4.197, 12.507, -7.378], [-0.003, 2.105, -5.895], [0.003, 6.257, -5.911], [0.002, 10.434, -5.902], [-4.176, 6.258, -5.912], [-4.175, 10.425, -5.901], [-4.175, 14.605, -5.907], [-6.262, 6.262, -4.428], [-6.262, 10.436, -4.428], [2.087, 6.262, -4.428], [-2.087, 2.087, -4.428], [-2.087, 6.262, -4.428], [-2.087, 10.436, -4.428], [-6.262, 8.349, -2.952], [2.087, 4.174, -2.952], [2.087, 8.349, -2.952], [-2.087, 4.174, -2.952], [-2.087, 8.349, -2.952], [-2.087, 12.524, -2.952], [0.0, 12.524, -1.476], [-4.174, 8.349, -1.476], [-4.174, 12.524, -1.476], [0.0, 0.0, -1.476], [0.0, 4.174, -1.476], [0.0, 8.349, -1.476], [-4.174, 6.262, 0.0], [-4.174, 10.436, 0.0], [-4.174, 14.611, 0.0], [0.0, 2.087, 0.0], [0.0, 6.262, 0.0], [0.0, 10.436, 0.0], [-2.087, 2.087, 1.476], [-2.087, 6.262, 1.476], [-2.087, 10.436, 1.476], [-2.087, 14.611, 1.476], [-6.262, 10.436, 1.476], [2.087, 6.262, 1.476], [-2.087, 4.174, 2.952], [-2.087, 8.349, 2.952], [-2.087, 12.524, 2.952], [-6.262, 8.349, 2.952], [2.087, 4.174, 2.952], [2.087, 8.349, 2.952], [0.0, 0.0, 4.428], [0.0, 4.174, 4.428], [0.0, 8.349, 4.428], [-4.174, 4.174, 4.428], [-4.174, 8.349, 4.428], [-4.174, 12.524, 4.428], [0.0, 2.084, 5.912], [0.002, 6.263, 5.9], [0.0, 10.432, 5.907], [-4.182, 6.265, 5.897], [-4.182, 10.435, 5.907], [-4.177, 14.613, 5.902], [-2.092, 14.627, 7.384], [-6.263, 10.433, 7.403], [2.087, 6.26, 7.384], [-2.089, 2.068, 7.396], [-2.092, 6.26, 7.368], [-2.092, 10.431, 7.384], [-2.091, 12.532, 8.836], [-2.087, 4.178, 8.836], [2.081, 4.182, 8.866], [-2.107, 8.335, 8.857], [2.085, 8.327, 8.885], [-6.261, 8.348, 8.893], [-4.177, 4.19, 10.3], [-4.168, 12.528, 10.323], [-0.015, 4.184, 10.334], [-0.029, 8.321, 10.345], [-4.176, 16.693, 10.383], [-4.166, 8.328, 10.384], [-0.002, 10.435, 11.829], [-0.049, 2.096, 11.888], [-4.152, 10.438, 11.872], [-0.076, 6.263, 11.923], [-4.107, 14.601, 11.925], [-4.184, 6.229, 11.944], [2.082, 6.477, 13.235], [2.036, 9.935, 13.253], [-6.278, 10.196, 13.254], [-2.048, 10.009, 13.251], [-2.148, 6.753, 13.39], [-6.216, 6.792, 13.386], [-3.855, 12.507, 13.502], [-0.371, 4.179, 13.544], [-4.137, 4.11, 13.521], [-6.286, 12.498, 14.469], [0.133, 8.589, 15.705], [3.27, 8.576, 15.849], [-2.957, 8.611, 15.934], [-1.649, 11.49, 15.94], [-2.59, 3.082, 15.975], [-6.103, 8.539, 15.989], [-4.347, 5.858, 16.096], [-3.303, 14.171, 16.175], [-1.249, 5.817, 16.206], [-4.724, 11.33, 16.204], [0.524, 2.969, 16.217], [1.843, 5.857, 16.307], [-4.918, 13.17, 18.688], [-3.164, 10.35, 18.608], [-1.468, 7.619, 18.601], [0.255, 4.819, 18.727], [-6.323, 10.364, 18.671], [-4.626, 7.606, 18.598], [-2.861, 4.819, 18.669], [-1.147, 2.022, 18.612], [-3.589, 15.979, 18.618], [-1.807, 13.171, 18.636], [-0.066, 10.36, 18.474], [1.633, 7.674, 18.606], [-4.76, 11.397, 21.152], [-2.958, 8.527, 21.1], [-1.228, 5.822, 21.295], [0.466, 3.027, 21.237], [-6.104, 8.61, 21.199], [-4.35, 5.751, 21.197], [-2.634, 3.036, 21.201], [3.29, 8.591, 21.191], [-3.326, 14.175, 21.235], [-1.569, 11.359, 21.096], [0.144, 8.622, 21.114], [1.875, 5.75, 21.17]]}}, {"contact_face": "(10-10)", "contact_strains_percent": [-2.2, -6.8], "area_angstrom2": 104.6, "formula": "In48Mg65P56", "electron_barrier_eV": -0.01, "hole_barrier_eV": 1.35, "interface_energy_J_per_m2": -0.38, "rough_electron_barriers_at_the_semiconductors_upper_and_lower_faces_from_the_field_in_its_middle_eV": [0.12, -0.14], "k_mesh": [4, 2, 1], "largest_force_eV_per_angstrom": 0.044, "relaxation_settled": true, "thickest_mixed_layer_angstrom": 4.5, "contact_atoms": 65, "contact_atoms_over_3.6_angstrom_from_the_semiconductors": 27, "structure_from_the_learned_potential": {"lattice_angstrom": [[4.174, 4.174, 0.0], [-12.523, 12.523, 0.0], [6.36, -2.244, 38.841]], "species": ["Mg", "Mg", "Mg", "Mg", "Mg", "Mg", "Mg", "P", "P", "Mg", "Mg", "Mg", "Mg", "Mg", "In", "Mg", "Mg", "Mg", "Mg", "Mg", "In", "P", "P", "P", "P", "P", "Mg", "Mg", "In", "In", "Mg", "In", "In", "P", "P", "P", "P", "P", "P", "In", "In", "In", "In", "In", "In", "P", "P", "P", "P", "P", "P", "In", "In", "In", "In", "In", "In", "P", "P", "P", "P", "P", "P", "In", "In", "In", "In", "In", "In", "P", "P", "P", "P", "P", "P", "In", "In", "In", "In", "In", "In", "P", "P", "P", "P", "P", "P", "In", "In", "In", "In", "In", "In", "P", "P", "P", "P", "P", "P", "In", "In", "In", "In", "In", "In", "P", "P", "P", "P", "P", "P", "In", "In", "In", "In", "In", "In", "P", "P", "P", "P", "P", "Mg", "Mg", "Mg", "Mg", "Mg", "Mg", "Mg", "Mg", "Mg", "Mg", "Mg", "P", "P", "Mg", "Mg", "Mg", "Mg", "Mg", "Mg", "Mg", "Mg", "Mg", "Mg", "Mg", "Mg", "Mg", "Mg", "Mg", "Mg", "Mg", "Mg", "Mg", "Mg", "Mg", "Mg", "Mg", "Mg", "Mg", "Mg", "Mg", "Mg", "Mg", "Mg", "Mg", "Mg", "Mg", "Mg"], "cartesian_positions_angstrom": [[-5.149, 10.444, -16.023], [-3.49, 5.587, -16.596], [-11.373, 12.066, -16.031], [-2.128, 10.194, -15.742], [-8.432, 11.519, -15.904], [-0.629, 4.993, -16.088], [2.322, 4.341, -15.931], [-6.1, 8.308, -14.675], [-6.312, 12.326, -14.601], [1.92, 1.84, -14.25], [-0.562, 7.798, -14.513], [-3.618, 8.486, -13.744], [-1.856, 2.664, -14.057], [-6.325, 14.66, -13.623], [-2.412, 5.632, -13.78], [-4.068, 12.208, -13.251], [-6.353, 10.248, -13.192], [3.831, 4.175, -13.315], [0.45, 4.458, -13.234], [-8.408, 12.462, -12.985], [-5.148, 5.939, -12.695], [0.158, 2.176, -12.097], [0.351, 6.705, -12.159], [-8.311, 14.666, -11.866], [-8.472, 10.223, -11.776], [-4.355, 10.211, -11.703], [-4.237, 7.933, -10.583], [-1.542, 6.182, -10.56], [2.076, 2.143, -10.362], [-1.927, 2.192, -10.454], [-2.428, 10.395, -10.126], [-6.356, 14.632, -10.195], [-6.435, 10.454, -10.117], [-2.16, 8.187, -9.019], [-6.216, 8.304, -8.794], [2.088, 4.257, -8.956], [-2.019, 4.252, -9.0], [-10.442, 12.594, -8.858], [-6.297, 12.556, -8.755], [-4.174, 12.504, -7.31], [-8.406, 12.567, -7.308], [0.049, 8.303, -7.519], [-4.089, 8.271, -7.29], [4.127, 4.23, -7.397], [-0.015, 4.203, -7.421], [-8.349, 10.443, -5.908], [-8.352, 14.668, -5.911], [-4.187, 6.161, -5.932], [-4.164, 10.397, -5.904], [0.006, 2.125, -5.928], [0.004, 6.282, -5.946], [-6.262, 6.262, -4.428], [-6.262, 10.436, -4.428], [2.087, 6.262, -4.428], [-2.087, 6.262, -4.428], [-6.262, 14.611, -4.428], [-10.436, 14.611, -4.428], [-6.262, 8.349, -2.952], [-6.262, 12.524, -2.952], [-2.087, 4.174, -2.952], [-2.087, 8.349, -2.952], [-10.436, 12.524, -2.952], [2.087, 4.174, -2.952], [0.0, 8.349, -1.476], [-4.174, 8.349, -1.476], [4.174, 4.174, -1.476], [0.0, 4.174, -1.476], [-4.174, 12.524, -1.476], [-8.349, 12.524, -1.476], [-4.174, 6.262, 0.0], [-4.174, 10.436, 0.0], [0.0, 2.087, 0.0], [0.0, 6.262, 0.0], [-8.349, 10.436, 0.0], [-8.349, 14.611, 0.0], [2.087, 6.262, 1.476], [-2.087, 6.262, 1.476], [-6.262, 14.611, 1.476], [-10.436, 14.611, 1.476], [-2.087, 10.436, 1.476], [-6.262, 10.436, 1.476], [-2.087, 4.174, 2.952], [-2.087, 8.349, 2.952], [-10.436, 12.524, 2.952], [2.087, 4.174, 2.952], [-6.262, 8.349, 2.952], [-6.262, 12.524, 2.952], [4.174, 4.174, 4.428], [0.0, 4.174, 4.428], [-4.174, 12.524, 4.428], [-8.349, 12.524, 4.428], [0.0, 8.349, 4.428], [-4.174, 8.349, 4.428], [0.011, 2.079, 5.928], [0.058, 6.264, 5.913], [-8.376, 10.437, 5.92], [-8.387, 14.604, 5.924], [-4.157, 6.263, 5.906], [-4.197, 10.441, 5.898], [-6.305, 14.595, 7.382], [-10.453, 14.597, 7.442], [-2.096, 10.457, 7.319], [-6.284, 10.468, 7.365], [2.123, 6.227, 7.432], [-2.037, 6.265, 7.332], [-1.953, 4.202, 8.843], [-2.086, 8.374, 8.791], [-6.267, 8.357, 8.816], [2.114, 4.149, 8.983], [-6.297, 12.518, 8.904], [-10.548, 12.475, 8.912], [-4.116, 4.324, 10.128], [-4.168, 8.436, 10.252], [-8.317, 8.41, 10.305], [-8.454, 12.446, 10.322], [0.05, 4.045, 10.508], [-0.02, -0.07, 10.591], [-4.122, 6.33, 11.762], [0.198, 6.51, 11.788], [-4.28, 10.455, 11.817], [-8.428, 10.384, 11.96], [-8.441, 14.394, 12.023], [-1.461, 2.102, 12.192], [-2.111, 10.79, 13.006], [-1.998, 6.573, 13.058], [-6.301, 11.724, 12.738], [-13.33, 11.929, 13.904], [-3.959, 4.312, 13.47], [0.404, 4.468, 13.501], [-6.307, 14.933, 13.498], [-4.522, 9.044, 14.036], [-11.03, 14.186, 12.463], [-7.586, 9.5, 14.265], [-1.848, 4.564, 14.763], [-2.022, 8.673, 14.734], [-7.964, 12.635, 15.382], [-6.17, 7.194, 15.904], [2.707, 6.149, 15.312], [-2.976, 6.612, 16.027], [-5.123, 11.775, 15.684], [-10.994, 13.28, 15.442], [-6.841, 9.924, 17.169], [-3.877, 9.273, 17.198], [-5.569, 14.644, 16.675], [1.178, 3.591, 16.346], [-8.496, 15.281, 16.872], [-1.791, 4.173, 17.35], [-0.809, 8.644, 17.127], [-4.056, 11.922, 18.612], [-5.232, 7.116, 18.776], [-7.011, 12.62, 18.51], [-0.44, 1.456, 18.189], [-10.004, 13.052, 18.389], [0.611, 6.021, 18.103], [-2.243, 6.629, 19.019], [-8.841, 10.444, 19.851], [-5.85, 9.924, 19.981], [-7.656, 15.268, 19.832], [-0.861, 4.018, 20.195], [1.953, 3.34, 19.282], [0.173, 8.504, 20.01], [-2.876, 9.298, 20.108], [-6.034, 12.528, 21.718], [-7.229, 7.767, 21.589], [-9.004, 13.059, 21.477], [1.664, 5.801, 21.013], [-11.944, 13.865, 21.222], [-1.189, 6.491, 21.947], [-4.189, 7.047, 21.741]]}, "structure_relaxed_in_r2scan": {"lattice_angstrom": [[4.174, 4.174, 0.0], [-12.523, 12.523, 0.0], [6.366, -2.21, 39.017]], "species": ["Mg", "Mg", "Mg", "Mg", "Mg", "Mg", "Mg", "P", "P", "Mg", "Mg", "Mg", "Mg", "Mg", "In", "Mg", "Mg", "Mg", "Mg", "Mg", "In", "P", "P", "P", "P", "P", "Mg", "Mg", "In", "In", "Mg", "In", "In", "P", "P", "P", "P", "P", "P", "In", "In", "In", "In", "In", "In", "P", "P", "P", "P", "P", "P", "In", "In", "In", "In", "In", "In", "P", "P", "P", "P", "P", "P", "In", "In", "In", "In", "In", "In", "P", "P", "P", "P", "P", "P", "In", "In", "In", "In", "In", "In", "P", "P", "P", "P", "P", "P", "In", "In", "In", "In", "In", "In", "P", "P", "P", "P", "P", "P", "In", "In", "In", "In", "In", "In", "P", "P", "P", "P", "P", "P", "In", "In", "In", "In", "In", "In", "P", "P", "P", "P", "P", "Mg", "Mg", "Mg", "Mg", "Mg", "Mg", "Mg", "Mg", "Mg", "Mg", "Mg", "P", "P", "Mg", "Mg", "Mg", "Mg", "Mg", "Mg", "Mg", "Mg", "Mg", "Mg", "Mg", "Mg", "Mg", "Mg", "Mg", "Mg", "Mg", "Mg", "Mg", "Mg", "Mg", "Mg", "Mg", "Mg", "Mg", "Mg", "Mg", "Mg", "Mg", "Mg", "Mg", "Mg", "Mg", "Mg"], "cartesian_positions_angstrom": [[-5.054, 10.329, -16.0], [-3.542, 5.573, -16.748], [-11.257, 12.066, -16.117], [-2.067, 10.231, -15.731], [-8.274, 11.4, -15.995], [-0.657, 4.933, -16.118], [2.342, 4.391, -15.971], [-5.937, 8.227, -14.497], [-6.274, 12.26, -14.575], [1.747, 1.918, -14.314], [-0.567, 7.81, -14.526], [-3.495, 8.609, -13.639], [-1.921, 2.667, -13.996], [-6.308, 14.63, -13.726], [-2.415, 5.652, -13.94], [-4.017, 12.19, -13.261], [-6.295, 10.225, -13.143], [3.811, 4.144, -13.322], [0.379, 4.473, -13.211], [-8.41, 12.451, -13.076], [-4.975, 5.95, -12.614], [0.124, 2.162, -12.086], [0.291, 6.71, -12.135], [-8.334, 14.631, -11.908], [-8.47, 10.246, -11.819], [-4.326, 10.294, -11.617], [-4.223, 8.005, -10.563], [-1.649, 6.19, -10.593], [2.074, 2.121, -10.389], [-1.978, 2.19, -10.456], [-2.341, 10.409, -10.114], [-6.361, 14.623, -10.254], [-6.451, 10.482, -10.108], [-2.144, 8.198, -8.979], [-6.225, 8.333, -8.76], [2.081, 4.24, -8.955], [-2.033, 4.262, -8.99], [-10.455, 12.577, -8.864], [-6.311, 12.584, -8.744], [-4.179, 12.512, -7.318], [-8.42, 12.571, -7.316], [0.04, 8.316, -7.52], [-4.085, 8.289, -7.29], [4.121, 4.223, -7.412], [-0.019, 4.204, -7.435], [-8.354, 10.451, -5.895], [-8.358, 14.671, -5.897], [-4.183, 6.172, -5.91], [-4.168, 10.413, -5.887], [0.002, 2.121, -5.923], [0.005, 6.284, -5.936], [-6.262, 6.262, -4.428], [-6.262, 10.436, -4.428], [2.087, 6.262, -4.428], [-2.087, 6.262, -4.428], [-6.262, 14.611, -4.428], [-10.436, 14.611, -4.428], [-6.262, 8.349, -2.952], [-6.262, 12.524, -2.952], [-2.087, 4.174, -2.952], [-2.087, 8.349, -2.952], [-10.436, 12.524, -2.952], [2.087, 4.174, -2.952], [0.0, 8.349, -1.476], [-4.174, 8.349, -1.476], [4.174, 4.174, -1.476], [0.0, 4.174, -1.476], [-4.174, 12.524, -1.476], [-8.349, 12.524, -1.476], [-4.174, 6.262, 0.0], [-4.174, 10.436, 0.0], [0.0, 2.087, 0.0], [0.0, 6.262, 0.0], [-8.349, 10.436, 0.0], [-8.349, 14.611, 0.0], [2.087, 6.262, 1.476], [-2.087, 6.262, 1.476], [-6.262, 14.611, 1.476], [-10.436, 14.611, 1.476], [-2.087, 10.436, 1.476], [-6.262, 10.436, 1.476], [-2.087, 4.174, 2.952], [-2.087, 8.349, 2.952], [-10.436, 12.524, 2.952], [2.087, 4.174, 2.952], [-6.262, 8.349, 2.952], [-6.262, 12.524, 2.952], [4.174, 4.174, 4.428], [0.0, 4.174, 4.428], [-4.174, 12.524, 4.428], [-8.349, 12.524, 4.428], [0.0, 8.349, 4.428], [-4.174, 8.349, 4.428], [0.008, 2.08, 5.908], [0.05, 6.267, 5.894], [-8.375, 10.435, 5.902], [-8.384, 14.603, 5.91], [-4.162, 6.264, 5.888], [-4.198, 10.442, 5.887], [-6.3, 14.602, 7.378], [-10.453, 14.596, 7.433], [-2.095, 10.455, 7.32], [-6.285, 10.47, 7.364], [2.115, 6.221, 7.419], [-2.046, 6.261, 7.326], [-1.965, 4.201, 8.812], [-2.099, 8.37, 8.772], [-6.259, 8.359, 8.798], [2.095, 4.15, 8.934], [-6.288, 12.523, 8.882], [-10.539, 12.476, 8.886], [-4.126, 4.315, 10.105], [-4.173, 8.444, 10.259], [-8.308, 8.396, 10.295], [-8.442, 12.456, 10.304], [0.038, 4.065, 10.491], [-0.041, -0.03, 10.552], [-4.113, 6.323, 11.716], [0.236, 6.51, 11.76], [-4.251, 10.464, 11.81], [-8.409, 10.386, 11.916], [-8.491, 14.425, 11.953], [-1.438, 2.142, 12.197], [-2.071, 10.74, 12.997], [-1.987, 6.576, 13.002], [-6.276, 11.673, 12.766], [-13.296, 11.955, 13.842], [-3.952, 4.307, 13.433], [0.414, 4.476, 13.488], [-6.326, 14.958, 13.376], [-4.536, 9.118, 14.124], [-11.017, 14.112, 12.47], [-7.637, 9.474, 14.226], [-1.847, 4.581, 14.718], [-2.025, 8.637, 14.651], [-7.96, 12.695, 15.303], [-6.182, 7.143, 15.934], [2.674, 6.175, 15.328], [-3.045, 6.636, 15.998], [-5.112, 11.77, 15.785], [-10.973, 13.232, 15.411], [-6.913, 9.913, 17.174], [-3.891, 9.272, 17.32], [-5.601, 14.696, 16.565], [1.151, 3.564, 16.358], [-8.508, 15.3, 16.942], [-1.846, 4.206, 17.344], [-0.848, 8.619, 17.077], [-4.014, 11.932, 18.784], [-5.205, 7.072, 18.853], [-6.978, 12.658, 18.503], [-0.482, 1.475, 18.287], [-10.052, 13.036, 18.419], [0.61, 6.009, 18.049], [-2.221, 6.66, 19.081], [-8.83, 10.515, 19.846], [-5.856, 9.899, 19.987], [-7.685, 15.29, 19.95], [-0.87, 4.059, 20.305], [1.9, 3.314, 19.286], [0.167, 8.504, 20.126], [-2.892, 9.305, 20.21], [-5.976, 12.548, 21.659], [-7.079, 7.767, 21.764], [-9.035, 13.063, 21.622], [1.658, 5.81, 20.935], [-11.976, 13.926, 21.356], [-1.07, 6.425, 22.222], [-4.038, 7.009, 21.953]]}}, {"contact_face": "(10-11)", "contact_strains_percent": [0.6, -6.8], "area_angstrom2": 87.1, "formula": "In40Mg57P48", "electron_barrier_eV": 0.04, "hole_barrier_eV": 1.29, "interface_energy_J_per_m2": -0.26, "rough_electron_barriers_at_the_semiconductors_upper_and_lower_faces_from_the_field_in_its_middle_eV": [-0.04, 0.13], "k_mesh": [6, 2, 1], "largest_force_eV_per_angstrom": 0.045, "relaxation_settled": true, "thickest_mixed_layer_angstrom": 1.7, "contact_atoms": 57, "contact_atoms_over_3.6_angstrom_from_the_semiconductors": 29, "structure_from_the_learned_potential": {"lattice_angstrom": [[4.174, 4.174, 0.0], [-12.523, 8.349, 0.0], [-4.931, 3.375, 39.929]], "species": ["Mg", "Mg", "Mg", "Mg", "Mg", "Mg", "Mg", "Mg", "Mg", "Mg", "P", "P", "Mg", "Mg", "Mg", "Mg", "Mg", "Mg", "Mg", "Mg", "P", "P", "P", "P", "P", "In", "In", "In", "In", "In", "P", "P", "P", "P", "P", "In", "In", "In", "In", "In", "P", "P", "P", "P", "P", "In", "In", "In", "In", "In", "P", "P", "P", "P", "P", "In", "In", "In", "In", "In", "P", "P", "P", "P", "P", "In", "In", "In", "In", "In", "P", "P", "P", "P", "P", "In", "In", "In", "In", "In", "P", "P", "P", "P", "P", "In", "In", "In", "In", "In", "P", "P", "P", "P", "P", "In", "In", "In", "In", "In", "P", "P", "P", "P", "P", "Mg", "Mg", "Mg", "Mg", "Mg", "Mg", "Mg", "Mg", "Mg", "P", "Mg", "Mg", "Mg", "Mg", "Mg", "Mg", "Mg", "Mg", "Mg", "Mg", "Mg", "Mg", "Mg", "Mg", "Mg", "Mg", "Mg", "Mg", "Mg", "Mg", "Mg", "Mg", "Mg", "Mg", "Mg", "Mg", "Mg", "Mg", "Mg", "Mg"], "cartesian_positions_angstrom": [[-11.816, 8.086, -16.598], [-4.066, 3.118, -16.314], [-6.824, 4.589, -16.176], [-9.202, 9.782, -16.297], [-9.247, 6.494, -16.152], [-1.649, 5.0, -16.131], [-4.276, 6.248, -16.06], [0.11, 2.631, -16.194], [-6.567, 8.051, -15.939], [2.085, 4.676, -15.65], [-2.0, 2.929, -14.741], [-10.285, 8.296, -14.587], [-2.144, 6.917, -13.724], [-6.3, 5.947, -13.597], [-4.738, 8.52, -13.464], [2.123, 2.242, -13.493], [-0.161, 4.136, -13.3], [-3.691, 4.129, -13.252], [-12.422, 8.363, -13.202], [-8.164, 8.351, -13.164], [-4.161, 6.333, -12.022], [-0.174, 6.255, -11.94], [-8.279, 6.212, -11.862], [0.106, 2.107, -11.815], [-8.389, 10.454, -11.814], [-2.137, 2.06, -10.461], [-6.232, 10.464, -10.368], [-6.239, 6.241, -10.301], [-2.134, 6.273, -10.299], [-10.419, 10.43, -10.207], [-2.125, 4.135, -8.921], [-6.238, 8.36, -8.892], [2.081, 4.225, -8.868], [-2.074, 8.343, -8.836], [-10.419, 8.319, -8.821], [-0.009, 0.016, -7.366], [-4.178, 8.362, -7.372], [-8.319, 8.342, -7.376], [-0.03, 4.179, -7.417], [-4.158, 4.151, -7.362], [0.002, 2.108, -5.915], [-8.343, 6.263, -5.901], [-8.35, 10.436, -5.916], [-0.004, 6.242, -5.908], [-4.173, 6.259, -5.919], [-6.262, 10.436, -4.428], [-2.087, 6.262, -4.428], [-6.262, 6.262, -4.428], [2.087, 2.087, -4.428], [-2.087, 2.087, -4.428], [-10.436, 8.349, -2.952], [-6.262, 4.174, -2.952], [-6.262, 8.349, -2.952], [2.087, 4.174, -2.952], [-2.087, 4.174, -2.952], [-4.174, 8.349, -1.476], [0.0, 4.174, -1.476], [-4.174, 4.174, -1.476], [-8.349, 8.349, -1.476], [0.0, 0.0, -1.476], [-8.349, 6.262, 0.0], [0.0, 6.262, 0.0], [-4.174, 6.262, 0.0], [-8.349, 10.436, 0.0], [0.0, 2.087, 0.0], [-2.087, 6.262, 1.476], [2.087, 2.087, 1.476], [-2.087, 2.087, 1.476], [-6.262, 6.262, 1.476], [-6.262, 10.436, 1.476], [-6.262, 4.174, 2.952], [2.087, 4.174, 2.952], [-2.087, 4.174, 2.952], [-6.262, 8.349, 2.952], [-10.436, 8.349, 2.952], [0.0, 4.174, 4.428], [-8.349, 8.349, 4.428], [0.0, 0.0, 4.428], [-4.174, 4.174, 4.428], [-4.174, 8.349, 4.428], [0.005, 6.258, 5.918], [-8.347, 10.438, 5.92], [0.003, 2.085, 5.913], [-4.187, 6.258, 5.915], [-8.346, 6.267, 5.92], [2.086, 2.089, 7.375], [-6.266, 6.276, 7.399], [-6.257, 10.462, 7.382], [-2.081, 2.064, 7.376], [-2.096, 6.253, 7.359], [-2.117, 8.328, 8.855], [-2.056, 4.153, 8.851], [-6.255, 8.383, 8.88], [-10.455, 8.377, 8.891], [2.083, 4.16, 8.894], [-4.171, 4.127, 10.238], [-8.351, 8.376, 10.317], [-8.362, 12.519, 10.361], [-0.002, 4.113, 10.352], [-4.179, 8.39, 10.372], [-4.283, 6.177, 11.79], [-8.263, 6.348, 11.88], [0.073, 6.245, 11.899], [-8.33, 10.451, 11.997], [-0.025, 2.052, 12.041], [-2.174, 6.658, 12.885], [-6.074, 9.985, 13.261], [-6.205, 6.512, 13.358], [2.067, 2.475, 13.487], [-2.142, 1.602, 13.483], [-3.847, 4.228, 13.666], [-0.552, 4.114, 13.69], [-12.012, 8.243, 13.719], [-8.601, 8.37, 13.7], [-6.287, 4.251, 14.643], [-6.441, 8.882, 15.963], [-1.128, 6.023, 15.956], [1.399, 4.292, 16.039], [-3.878, 7.371, 16.12], [-8.82, 10.729, 16.195], [-10.129, 7.847, 16.168], [-7.627, 6.161, 16.197], [-2.334, 3.202, 16.233], [0.128, 1.487, 16.317], [-4.955, 4.716, 16.693], [-5.597, 7.052, 18.546], [-8.14, 8.689, 18.531], [-10.52, 10.482, 18.703], [-0.389, 3.83, 18.549], [-2.856, 5.494, 18.505], [-2.785, 8.488, 18.933], [-5.272, 10.087, 18.751], [-7.651, 11.875, 18.854], [2.45, 5.248, 18.847], [-0.108, 6.882, 18.814], [-7.319, 6.767, 21.014], [-9.844, 8.39, 21.146], [0.22, 1.79, 21.25], [-2.257, 3.437, 20.95], [-4.813, 5.056, 20.937], [-4.593, 8.239, 21.45], [-7.12, 9.904, 21.302], [2.965, 3.26, 21.429], [0.498, 4.932, 21.372], [-2.135, 6.551, 21.298]]}, "structure_relaxed_in_r2scan": {"lattice_angstrom": [[4.174, 4.174, 0.0], [-12.523, 8.349, 0.0], [-4.959, 3.448, 39.97]], "species": ["Mg", "Mg", "Mg", "Mg", "Mg", "Mg", "Mg", "Mg", "Mg", "Mg", "P", "P", "Mg", "Mg", "Mg", "Mg", "Mg", "Mg", "Mg", "Mg", "P", "P", "P", "P", "P", "In", "In", "In", "In", "In", "P", "P", "P", "P", "P", "In", "In", "In", "In", "In", "P", "P", "P", "P", "P", "In", "In", "In", "In", "In", "P", "P", "P", "P", "P", "In", "In", "In", "In", "In", "P", "P", "P", "P", "P", "In", "In", "In", "In", "In", "P", "P", "P", "P", "P", "In", "In", "In", "In", "In", "P", "P", "P", "P", "P", "In", "In", "In", "In", "In", "P", "P", "P", "P", "P", "In", "In", "In", "In", "In", "P", "P", "P", "P", "P", "Mg", "Mg", "Mg", "Mg", "Mg", "Mg", "Mg", "Mg", "Mg", "P", "Mg", "Mg", "Mg", "Mg", "Mg", "Mg", "Mg", "Mg", "Mg", "Mg", "Mg", "Mg", "Mg", "Mg", "Mg", "Mg", "Mg", "Mg", "Mg", "Mg", "Mg", "Mg", "Mg", "Mg", "Mg", "Mg", "Mg", "Mg", "Mg", "Mg"], "cartesian_positions_angstrom": [[-11.829, 8.055, -16.561], [-4.045, 3.082, -16.292], [-6.854, 4.569, -16.196], [-9.216, 9.758, -16.279], [-9.276, 6.516, -16.152], [-1.622, 4.996, -16.104], [-4.292, 6.202, -16.112], [0.096, 2.627, -16.227], [-6.587, 8.064, -15.925], [2.069, 4.669, -15.656], [-1.989, 2.912, -14.75], [-10.303, 8.299, -14.557], [-2.116, 6.886, -13.748], [-6.299, 5.949, -13.596], [-4.72, 8.516, -13.436], [2.112, 2.271, -13.532], [-0.189, 4.184, -13.328], [-3.691, 4.151, -13.298], [-12.434, 8.389, -13.17], [-8.178, 8.353, -13.151], [-4.161, 6.329, -12.007], [-0.142, 6.287, -11.928], [-8.275, 6.215, -11.834], [0.09, 2.149, -11.814], [-8.384, 10.459, -11.804], [-2.13, 2.073, -10.464], [-6.234, 10.467, -10.375], [-6.223, 6.229, -10.303], [-2.12, 6.273, -10.318], [-10.425, 10.435, -10.231], [-2.117, 4.145, -8.904], [-6.242, 8.359, -8.881], [2.089, 4.228, -8.854], [-2.078, 8.336, -8.821], [-10.424, 8.325, -8.815], [-0.006, 0.016, -7.372], [-4.181, 8.357, -7.377], [-8.322, 8.344, -7.382], [-0.02, 4.182, -7.42], [-4.157, 4.155, -7.371], [0.0, 2.109, -5.905], [-8.344, 6.263, -5.893], [-8.35, 10.438, -5.904], [-0.004, 6.246, -5.898], [-4.173, 6.258, -5.905], [-6.262, 10.436, -4.428], [-2.087, 6.262, -4.428], [-6.262, 6.262, -4.428], [2.087, 2.087, -4.428], [-2.087, 2.087, -4.428], [-10.436, 8.349, -2.952], [-6.262, 4.174, -2.952], [-6.262, 8.349, -2.952], [2.087, 4.174, -2.952], [-2.087, 4.174, -2.952], [-4.174, 8.349, -1.476], [0.0, 4.174, -1.476], [-4.174, 4.174, -1.476], [-8.349, 8.349, -1.476], [0.0, 0.0, -1.476], [-8.349, 6.262, 0.0], [0.0, 6.262, 0.0], [-4.174, 6.262, 0.0], [-8.349, 10.436, 0.0], [0.0, 2.087, 0.0], [-2.087, 6.262, 1.476], [2.087, 2.087, 1.476], [-2.087, 2.087, 1.476], [-6.262, 6.262, 1.476], [-6.262, 10.436, 1.476], [-6.262, 4.174, 2.952], [2.087, 4.174, 2.952], [-2.087, 4.174, 2.952], [-6.262, 8.349, 2.952], [-10.436, 8.349, 2.952], [0.0, 4.174, 4.428], [-8.349, 8.349, 4.428], [0.0, 0.0, 4.428], [-4.174, 4.174, 4.428], [-4.174, 8.349, 4.428], [0.003, 6.258, 5.9], [-8.348, 10.438, 5.904], [0.0, 2.086, 5.901], [-4.188, 6.258, 5.902], [-8.347, 6.266, 5.907], [2.086, 2.091, 7.376], [-6.266, 6.266, 7.4], [-6.259, 10.444, 7.384], [-2.087, 2.064, 7.377], [-2.094, 6.253, 7.36], [-2.114, 8.323, 8.843], [-2.072, 4.158, 8.826], [-6.255, 8.366, 8.862], [-10.458, 8.365, 8.857], [2.084, 4.161, 8.876], [-4.174, 4.126, 10.261], [-8.364, 8.372, 10.307], [-8.355, 12.523, 10.356], [-0.014, 4.111, 10.338], [-4.178, 8.379, 10.376], [-4.27, 6.181, 11.802], [-8.266, 6.333, 11.841], [0.078, 6.227, 11.87], [-8.319, 10.446, 11.953], [-0.01, 2.056, 11.996], [-2.148, 6.651, 12.895], [-6.085, 10.029, 13.247], [-6.224, 6.502, 13.343], [2.08, 2.458, 13.456], [-2.127, 1.578, 13.438], [-3.801, 4.224, 13.713], [-0.534, 4.08, 13.712], [-12.018, 8.252, 13.726], [-8.602, 8.376, 13.673], [-6.243, 4.254, 14.639], [-6.399, 8.837, 15.942], [-1.093, 6.029, 15.996], [1.449, 4.27, 16.06], [-3.827, 7.325, 16.095], [-8.788, 10.704, 16.181], [-10.121, 7.841, 16.174], [-7.612, 6.12, 16.212], [-2.331, 3.208, 16.276], [0.145, 1.503, 16.339], [-4.944, 4.723, 16.714], [-5.558, 7.062, 18.548], [-8.12, 8.68, 18.515], [-10.49, 10.478, 18.699], [-0.358, 3.827, 18.59], [-2.831, 5.479, 18.547], [-2.801, 8.5, 18.929], [-5.298, 10.117, 18.796], [-7.692, 11.902, 18.869], [2.418, 5.282, 18.891], [-0.132, 6.894, 18.853], [-7.302, 6.806, 21.033], [-9.874, 8.391, 21.106], [0.212, 1.811, 21.256], [-2.266, 3.45, 20.99], [-4.838, 5.062, 20.942], [-4.618, 8.297, 21.484], [-7.176, 9.926, 21.322], [2.913, 3.3, 21.418], [0.435, 4.97, 21.433], [-2.193, 6.582, 21.341]]}}], "notes_on_the_results": {"notes": ["in cells 1, 2, 3 and 4 the two interfaces together are rich in the semiconductor's anions, as the search could choose among a face's endings and add atoms; a real contact with fewer to draw on could have another barrier", "at electron barriers under 0.09 eV the Fermi level is inside r²SCAN's own conduction band, whose electrons may hold the barrier up", "in all of its cells the two crystals have mixed, so the interface isn't abrupt: the barrier there is that of the mixed layer found, and not of the contact's own crystal and face, and the interface energy includes the heat of that reaction, as far as this thin cell and short search let it go", "the search could add or remove atoms at the chemical potentials given, as if from a reservoir, and the interface energy includes what that gained; had the two crystals been their only source, with pure elements left over, the same cells would give −0.08 J/m², or less if those elements reacted in turn"]}, "run_times": ["structure search with the learned potential PET-MAD, 4 runs (89 to 172 atoms): 714 to 1,271 s each on 16 vCPUs (AMD EPYC).", "r²SCAN relaxation in our DFT code, 4 runs (89 to 172 atoms): 74 to 250 s each on 16 vCPUs (AMD EPYC, Intel Xeon).", "r²SCAN single point in our DFT code (89 atoms): 386 s on 16 vCPUs (AMD EPYC).", "r²SCAN single point in our DFT code, 3 runs (145 to 172 atoms): 188 to 219 s each on 16 vCPUs (AMD EPYC)."]}